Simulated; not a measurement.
{"formula": "Sr2Ag3AuAl4", "space_group": "P-4m2", "property": "orbital make-up of the electronic states", "method": {"name": "r²SCAN, with Löwdin's projections of the states", "program": "our DFT code", "known_error": "In our tests on 61 crystals, our DFT code and VASP agreed within 0.05 eV on a centre and 1 point on a share nine times in ten, but another choice of orbitals often changes a share by 10 to 60% of itself, and typically moves a centre by 0.1 eV, or by 0.3 for an early metal's d and 0.7 for a metal's p."}, "notes": ["Our DFT code projects the states on free atoms' orbitals, made orthogonal by Löwdin's method, and our own script averages over energy, so counts and shares are approximate.", "A shell's centre is the mean energy of the middle 80% of its filled states, over all its element's atoms, and its marks are the means around their 10% and 90% points. Its count includes its share of the bonds, so a formally empty shell has one too.", "Energies are from the Fermi level, and states are counted down to −12 eV, or −17 for Al 3p. A shell may have gaps between its marks, so its centre is a mean and needn't be a level. Weight in a distant band can pull a mark far out, and the centre too.", "Densities of states are of both spins, and are converged to about 5%, except beside narrow peaks and in dips. Those at the Fermi level are averaged over about 0.1 eV, so beside a steep edge they take in its tail.", "The rest of the states lies in shells that aren't named, such as most elements' outer s, or in no orbital, as between the atoms. Most metals' empty p shells aren't projected on, so their neighbours' counts and shares take in part of that weight.", "The empty d shell of Sr is projected on for the shares, and not for the counts.", "The d shell of Sr is wide enough to take in part of the neighbours' states, so its weight at the Fermi level can be too high.", "These states are calculated without spin–orbit coupling, which would split Au 5d."], "structure": {"cell": {"a": 4.48, "c": 10.88}, "sites": [["Sr", "2g", 0, 0.5, 0.2481], ["Ag", "1a", 0, 0, 0], ["Ag", "2g", 0, 0.5, 0.6337], ["Au", "1b", 0.5, 0.5, 0], ["Al", "1c", 0.5, 0.5, 0.5], ["Al", "1d", 0, 0, 0.5], ["Al", "2g", 0, 0.5, 0.8783]], "relaxed_in": "r²SCAN", "starting_structure": "a calculated one from the Alexandria database"}, "values": {"filled_shells": {"Ag 4d": {"electrons_per_atom": 9.8, "centre_eV": -5.5, "lower_mark_eV": -6.2, "upper_mark_eV": -4.7}, "Au 5d": {"electrons_per_atom": 9.6, "centre_eV": -5.23, "lower_mark_eV": -6.4, "upper_mark_eV": -4.1}, "Al 3p": {"electrons_per_atom": 2.6, "centre_eV": -2.49, "lower_mark_eV": -6.2, "upper_mark_eV": -0.3}}, "states_at_the_fermi_level_per_eV_per_atom": 0.44, "mean_states_per_eV_per_atom_in_ranges_from_the_fermi_level": {"−1.5 to 0 eV": 0.45, "−0.3 to 0 eV": 0.48, "0 to 0.3 eV": 0.42, "0 to 1.5 eV": 0.37}, "shares_at_the_fermi_level_percent": {"Al 3p": 53, "Sr 4d": 25, "Ag 4d": 4, "Au 5d": 2, "the rest": 15}, "states_at_the_fermi_level_per_eV_per_atom_of_its_element": {"Sr 4d": 0.56, "Ag 4d": 0.063, "Au 5d": 0.097, "Al 3p": 0.59}}, "ground_state": {"method": "r²SCAN", "program": "our DFT code", "energy_above_hull_meV_per_atom": 56, "magnetic_order": "none"}, "notes_on_the_results": {"notes": ["Within 1.5 eV of the Fermi level the density of states, per eV and atom and averaged over about 0.1 eV, is highest (0.58) at −0.40 eV. Within 1.5 eV of the Fermi level it is lowest (0.31) at the upper end of that range."]}, "run_times": {"this_property": ["Our DFT code, r²SCAN single point with density of states, 2 runs (10 atoms, 256 k-points, 1,350-point k-mesh for the density of states): 50 to 52 s each on 16 vCPUs (Intel Xeon).", "Of these, the runs added for the analysis of the shells (methods run: r²SCAN) used 14 vCPU-minutes.", "Of these, the runs added for the analysis of the Fermi level (methods run: r²SCAN) used 13 vCPU-minutes.", "A calculation may also rest on runs that weren't added for it."]}}